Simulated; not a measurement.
{"formula": "PdGe", "space_group": "P6_3/mmc", "property": "Bader charges", "method": {"name": "r²SCAN, with Bader's analysis of the density", "program": "our DFT code", "known_error": "In our tests on over 100 crystals, our DFT code's and VASP's mean charges of an element differed by 0.01 e in the median, and by about 0.3 e at most, in perchlorates, where our DFT code's match a calculation with all the electrons."}, "notes": ["A Bader charge is not an oxidation state: in a salt it's usually smaller, and in an alloy it also counts how the atoms share the space.", "Our own script averages the atoms' charges, and gives any maximum of the density on a bond between two like atoms of a non-metal or metalloid to those atoms.", "Electrons between the atoms, as in an electride, count as an atom's unless the density has a maximum there."], "values": {"mean_charges_e": {"Pd": -0.39, "Ge": 0.39}, "mean_basin_volumes_Å3": {"Pd": 17.7, "Ge": 16.0}}, "structure": {"cell": {"a": 3.691, "c": 5.71}, "sites": [["Pd", "2a", 0, 0, 0], ["Ge", "2c", "1/3", "2/3", 0.25]], "relaxed_in": "r²SCAN", "starting_structure": "a calculated one from the Open Quantum Materials Database"}, "ground_state": {"method": "r²SCAN", "program": "our DFT code", "energy_above_hull_meV_per_atom": 98, "magnetic_order": "none"}, "notes_on_the_results": {"notes": ["The remaining notes are on the crystal's structure and ground state.", "The crystal lies 98 meV per atom above another structure of this formula, a measured one (COD 1541126) in space group Pnma."]}, "run_times": {"this_property": ["Our DFT code, r²SCAN single point with Bader charges (4 atoms, 3,888 k-points): 19 s on 4 vCPUs (AMD EPYC)."]}}